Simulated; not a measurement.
{"series": "Si on the Hf site of amorphous HfO₂ in a stack of amorphous HfO₂ on amorphous In₃GaZn₂O₈, by its depth at interface 1, amorphous In₃GaZn₂O₈ under amorphous HfO₂", "what_changes": "its depth, and with it the local bonds and strain, and the potential of any built-in field, which in a glass is an accident of this small cell", "about": "These values are gathered from the members' own records, and the series may have further members that aren't given here. A pair of members is compared in the methods that have both. The methods disagree on it if two put it in opposite orders, each by more than any stated margin, and it's otherwise too close to tell if one is within that margin. Signs are counted likewise. A percentage is null where the mean size is within the margin. Agreement between methods doesn't show that they're right.", "quantities": [{"quantity": "the level +2/+1, in eV over the valence edge of amorphous In₃GaZn₂O₈", "methods_and_checks": ["Plane-wave PAW DFT, with waves that fade out about a cutoff of 510 eV and end at 561, the one k-point (¼, ¼, ¼) and 0.01 eV of Gaussian smearing. The meta-GGA r²SCAN and the screened hybrid HSE06 each relaxed all the atoms, at a fixed lattice. Each cell is a periodic stack of 200 to 350 atoms or so, and a charge's images are corrected for in a model of layered dielectrics. Each charge has the lowest form that a search found near that site with the charge kept at the defect. Where a level lies outside the stack's gap, one of its charges is only metastable, and may lie several eV over a form that gives its carrier to the bands. A layer's band edges are calculated apart, in the same functional on a k-mesh, and lined up by the potential at its inner atoms. They are the bulk material's, and lack a thin layer's confinement, though a monolayer's are those of the lone sheet. A crystal's have r²SCAN's shift from spin–orbit coupling, which nothing else has, and a glass's lie in the tails of its bands. Against 10 measured levels of dangling bonds at Si and SiC under SiO₂, HSE06 was 0.58 eV off on average (28% of the gap). That failed our check, as it did no better between like cases than predicting no change. On Si its +1/0 levels were on average 0.31 eV too low (28%), and its 0/−1 levels 0.13 eV too high (12%). On SiC those of a C adatom over a second-layer C, which may not be the measured centre, were 2.01 eV too high (62%). Against 46 measured levels of main-group defects in bulk crystals, placed in the middle of such stacks' channels, HSE06 gave a value for 43, and was 0.13 eV off on average (7% of the gap). That missed our marks, but beat predicting no change between like cases. Against 24 measured levels of transition metals placed likewise, HSE06 was 0.18 eV off on average (13% of the gap). That passed our check. Against 9 measured levels in insulators, which are less surely assigned, HSE06 gave a value for 7, and was 0.54 eV off on average (8% of the insulator's calculated gap), mostly too low. That missed our marks, but beat predicting no change between like cases. Against 36 measured valence offsets at insulators, HSE06 was 0.73 eV off on average (36% of their size), mostly too low. That missed our marks, but beat predicting no change between like cases. HSE06's isotropic hyperfine couplings were a median of 22% from 9 measured ones. That missed our marks, but beat predicting no change between like cases."], "members": [{"member": "0.2 Å into the amorphous In₃GaZn₂O₈ from interface 1, amorphous In₃GaZn₂O₈ under amorphous HfO₂ (at Hf144, which was bonded to six O)", "note": "In HSE06 these two charges are never the lowest together. In HSE06 these atoms have left their sites in the clean stack, by up to 1.5 Å: in charge 0, O91. The energies and levels of such a charge include that rearrangement. In charge +2 the atoms ended in different forms in HSE06 and r²SCAN, so part of their difference is one of structure. In HSE06's charge 0 the stack has rebonded well beyond the defect, and an atom over 5 Å away has moved by over 1 Å. Its energy and levels include that rearrangement. In HSE06's charge +2 the stack's own anions have bonded to each other (O88–O193), which takes two holes. A level that makes such a bond may be the stack's own, and the search reaches it beside only some defects. A cell of twice the area moves HSE06's energy of charge +2 by +0.23 eV, so the values aren't converged to better than that.", "HSE06": 1.54, "HISS": 1.98, "TASK": 0.44, "r²SCAN": 0.46}, {"member": "2.5 Å into the amorphous HfO₂ from interface 1, amorphous In₃GaZn₂O₈ under amorphous HfO₂ (at Hf178, which was bonded to eight O)", "note": "In HSE06 these two charges are never the lowest together. In HSE06's charge +4 and +2 the stack's own anions have bonded to each other (O88–O193, O97–O187 and O97–O242), which takes two holes. A level that makes such a bond may be the stack's own, and the search reaches it beside only some defects. A cell of twice the area moves HSE06's energy of charge +4 by +0.32 eV, +3 by +0.27 eV and 0 by +0.17 eV, so the values aren't converged to better than that.", "HSE06": 1.42, "HISS": 1.97, "TASK": -0.07, "r²SCAN": 0.16}], "agreement": {"margin": 0.05, "HISS against HSE06": {"on_each_member's_sign": {"agree": 2, "disagree": 0}, "on_each_pair's_order": {"agree": 0, "disagree": 0, "too_close_to_tell": 1}, "mean_difference": 0.495, "mean_absolute_difference_as_percent_of_the_mean_size": 33.4, "mean_absolute_difference_in_changes_between_members_as_percent_of_their_mean_size": 91.7}, "TASK against HSE06": {"on_each_member's_sign": {"agree": 1, "disagree": 1}, "on_each_pair's_order": {"agree": 1, "disagree": 0}, "mean_difference": -1.29, "mean_absolute_difference_as_percent_of_the_mean_size": 87.5, "mean_absolute_difference_in_changes_between_members_as_percent_of_their_mean_size": 325.0}, "r²SCAN against HSE06": {"on_each_member's_sign": {"agree": 2, "disagree": 0}, "on_each_pair's_order": {"agree": 1, "disagree": 0}, "mean_difference": -1.17, "mean_absolute_difference_as_percent_of_the_mean_size": 79.1, "mean_absolute_difference_in_changes_between_members_as_percent_of_their_mean_size": 150.0}}}, {"quantity": "the level +2/0, in eV over the valence edge of amorphous In₃GaZn₂O₈", "methods_and_checks": ["Plane-wave PAW DFT, with waves that fade out about a cutoff of 510 eV and end at 561, the one k-point (¼, ¼, ¼) and 0.01 eV of Gaussian smearing. The meta-GGA r²SCAN and the screened hybrid HSE06 each relaxed all the atoms, at a fixed lattice. Each cell is a periodic stack of 200 to 350 atoms or so, and a charge's images are corrected for in a model of layered dielectrics. Each charge has the lowest form that a search found near that site with the charge kept at the defect. Where a level lies outside the stack's gap, one of its charges is only metastable, and may lie several eV over a form that gives its carrier to the bands. A layer's band edges are calculated apart, in the same functional on a k-mesh, and lined up by the potential at its inner atoms. They are the bulk material's, and lack a thin layer's confinement, though a monolayer's are those of the lone sheet. A crystal's have r²SCAN's shift from spin–orbit coupling, which nothing else has, and a glass's lie in the tails of its bands. Against 10 measured levels of dangling bonds at Si and SiC under SiO₂, HSE06 was 0.58 eV off on average (28% of the gap). That failed our check, as it did no better between like cases than predicting no change. On Si its +1/0 levels were on average 0.31 eV too low (28%), and its 0/−1 levels 0.13 eV too high (12%). On SiC those of a C adatom over a second-layer C, which may not be the measured centre, were 2.01 eV too high (62%). Against 46 measured levels of main-group defects in bulk crystals, placed in the middle of such stacks' channels, HSE06 gave a value for 43, and was 0.13 eV off on average (7% of the gap). That missed our marks, but beat predicting no change between like cases. Against 24 measured levels of transition metals placed likewise, HSE06 was 0.18 eV off on average (13% of the gap). That passed our check. Against 9 measured levels in insulators, which are less surely assigned, HSE06 gave a value for 7, and was 0.54 eV off on average (8% of the insulator's calculated gap), mostly too low. That missed our marks, but beat predicting no change between like cases. Against 36 measured valence offsets at insulators, HSE06 was 0.73 eV off on average (36% of their size), mostly too low. That missed our marks, but beat predicting no change between like cases. HSE06's isotropic hyperfine couplings were a median of 22% from 9 measured ones. That missed our marks, but beat predicting no change between like cases."], "members": [{"member": "0.2 Å into the amorphous In₃GaZn₂O₈ from interface 1, amorphous In₃GaZn₂O₈ under amorphous HfO₂ (at Hf144, which was bonded to six O)", "note": "In HSE06 these atoms have left their sites in the clean stack, by up to 1.5 Å: in charge 0, O91. The energies and levels of such a charge include that rearrangement. In charge +2 the atoms ended in different forms in HSE06 and r²SCAN, so part of their difference is one of structure. In HSE06's charge 0 the stack has rebonded well beyond the defect, and an atom over 5 Å away has moved by over 1 Å. Its energy and levels include that rearrangement. In HSE06's charge +2 the stack's own anions have bonded to each other (O88–O193), which takes two holes. A level that makes such a bond may be the stack's own, and the search reaches it beside only some defects. A cell of twice the area moves HSE06's energy of charge +2 by +0.23 eV, so the values aren't converged to better than that.", "HSE06": 0.97, "HISS": 1.47, "TASK": 0.01, "r²SCAN": 0.03}, {"member": "2.5 Å into the amorphous HfO₂ from interface 1, amorphous In₃GaZn₂O₈ under amorphous HfO₂ (at Hf178, which was bonded to eight O)", "note": "In HSE06's charge +4 and +2 the stack's own anions have bonded to each other (O88–O193, O97–O187 and O97–O242), which takes two holes. A level that makes such a bond may be the stack's own, and the search reaches it beside only some defects. A cell of twice the area moves HSE06's energy of charge +4 by +0.32 eV, +3 by +0.27 eV and 0 by +0.17 eV, so the values aren't converged to better than that.", "HSE06": 1.08, "HISS": 1.52, "TASK": -0.13, "r²SCAN": 0.12}], "agreement": {"margin": 0.05, "HISS against HSE06": {"on_each_member's_sign": {"agree": 2, "disagree": 0}, "on_each_pair's_order": {"agree": 0, "disagree": 0, "too_close_to_tell": 1}, "mean_difference": 0.47, "mean_absolute_difference_as_percent_of_the_mean_size": 45.9, "mean_absolute_difference_in_changes_between_members_as_percent_of_their_mean_size": 54.5}, "TASK against HSE06": {"on_each_member's_sign": {"agree": 0, "disagree": 1, "too_close_to_tell": 1}, "on_each_pair's_order": {"agree": 0, "disagree": 1}, "mean_difference": -1.08, "mean_absolute_difference_as_percent_of_the_mean_size": 105.9, "mean_absolute_difference_in_changes_between_members_as_percent_of_their_mean_size": 227.3}, "r²SCAN against HSE06": {"on_each_member's_sign": {"agree": 1, "disagree": 0, "too_close_to_tell": 1}, "on_each_pair's_order": {"agree": 1, "disagree": 0}, "mean_difference": -0.95, "mean_absolute_difference_as_percent_of_the_mean_size": 92.7, "mean_absolute_difference_in_changes_between_members_as_percent_of_their_mean_size": 18.2}}}, {"quantity": "the level +1/0, in eV over the valence edge of amorphous In₃GaZn₂O₈", "methods_and_checks": ["Plane-wave PAW DFT, with waves that fade out about a cutoff of 510 eV and end at 561, the one k-point (¼, ¼, ¼) and 0.01 eV of Gaussian smearing. The meta-GGA r²SCAN and the screened hybrid HSE06 each relaxed all the atoms, at a fixed lattice. Each cell is a periodic stack of 200 to 350 atoms or so, and a charge's images are corrected for in a model of layered dielectrics. Each charge has the lowest form that a search found near that site with the charge kept at the defect. Where a level lies outside the stack's gap, one of its charges is only metastable, and may lie several eV over a form that gives its carrier to the bands. A layer's band edges are calculated apart, in the same functional on a k-mesh, and lined up by the potential at its inner atoms. They are the bulk material's, and lack a thin layer's confinement, though a monolayer's are those of the lone sheet. A crystal's have r²SCAN's shift from spin–orbit coupling, which nothing else has, and a glass's lie in the tails of its bands. Against 10 measured levels of dangling bonds at Si and SiC under SiO₂, HSE06 was 0.58 eV off on average (28% of the gap). That failed our check, as it did no better between like cases than predicting no change. On Si its +1/0 levels were on average 0.31 eV too low (28%), and its 0/−1 levels 0.13 eV too high (12%). On SiC those of a C adatom over a second-layer C, which may not be the measured centre, were 2.01 eV too high (62%). Against 46 measured levels of main-group defects in bulk crystals, placed in the middle of such stacks' channels, HSE06 gave a value for 43, and was 0.13 eV off on average (7% of the gap). That missed our marks, but beat predicting no change between like cases. Against 24 measured levels of transition metals placed likewise, HSE06 was 0.18 eV off on average (13% of the gap). That passed our check. Against 9 measured levels in insulators, which are less surely assigned, HSE06 gave a value for 7, and was 0.54 eV off on average (8% of the insulator's calculated gap), mostly too low. That missed our marks, but beat predicting no change between like cases. Against 36 measured valence offsets at insulators, HSE06 was 0.73 eV off on average (36% of their size), mostly too low. That missed our marks, but beat predicting no change between like cases. HSE06's isotropic hyperfine couplings were a median of 22% from 9 measured ones. That missed our marks, but beat predicting no change between like cases."], "members": [{"member": "0.2 Å into the amorphous In₃GaZn₂O₈ from interface 1, amorphous In₃GaZn₂O₈ under amorphous HfO₂ (at Hf144, which was bonded to six O)", "note": "In HSE06 these two charges are never the lowest together. In HSE06 these atoms have left their sites in the clean stack, by up to 1.5 Å: in charge 0, O91. The energies and levels of such a charge include that rearrangement. In charge +2 the atoms ended in different forms in HSE06 and r²SCAN, so part of their difference is one of structure. In HSE06's charge 0 the stack has rebonded well beyond the defect, and an atom over 5 Å away has moved by over 1 Å. Its energy and levels include that rearrangement. In HSE06's charge +2 the stack's own anions have bonded to each other (O88–O193), which takes two holes. A level that makes such a bond may be the stack's own, and the search reaches it beside only some defects. A cell of twice the area moves HSE06's energy of charge +2 by +0.23 eV, so the values aren't converged to better than that.", "HSE06": 0.41, "HISS": 0.95, "TASK": -0.42, "r²SCAN": -0.4}, {"member": "2.5 Å into the amorphous HfO₂ from interface 1, amorphous In₃GaZn₂O₈ under amorphous HfO₂ (at Hf178, which was bonded to eight O)", "note": "In HSE06 these two charges are never the lowest together. In HSE06's charge +4 and +2 the stack's own anions have bonded to each other (O88–O193, O97–O187 and O97–O242), which takes two holes. A level that makes such a bond may be the stack's own, and the search reaches it beside only some defects. A cell of twice the area moves HSE06's energy of charge +4 by +0.32 eV, +3 by +0.27 eV and 0 by +0.17 eV, so the values aren't converged to better than that.", "HSE06": 0.74, "HISS": 1.07, "TASK": -0.19, "r²SCAN": 0.07}], "agreement": {"margin": 0.05, "HISS against HSE06": {"on_each_member's_sign": {"agree": 2, "disagree": 0}, "on_each_pair's_order": {"agree": 1, "disagree": 0}, "mean_difference": 0.435, "mean_absolute_difference_as_percent_of_the_mean_size": 75.7, "mean_absolute_difference_in_changes_between_members_as_percent_of_their_mean_size": 63.6}, "TASK against HSE06": {"on_each_member's_sign": {"agree": 0, "disagree": 2}, "on_each_pair's_order": {"agree": 1, "disagree": 0}, "mean_difference": -0.88, "mean_absolute_difference_as_percent_of_the_mean_size": 153.0, "mean_absolute_difference_in_changes_between_members_as_percent_of_their_mean_size": 30.3}, "r²SCAN against HSE06": {"on_each_member's_sign": {"agree": 1, "disagree": 1}, "on_each_pair's_order": {"agree": 1, "disagree": 0}, "mean_difference": -0.74, "mean_absolute_difference_as_percent_of_the_mean_size": 128.7, "mean_absolute_difference_in_changes_between_members_as_percent_of_their_mean_size": 42.4}}}, {"quantity": "the formation energy of charge +2, in eV, with atoms exchanged with their elements and the Fermi level at the valence edge of amorphous In₃GaZn₂O₈", "methods_and_checks": ["Plane-wave PAW DFT, with waves that fade out about a cutoff of 510 eV and end at 561, the one k-point (¼, ¼, ¼) and 0.01 eV of Gaussian smearing. The meta-GGA r²SCAN and the screened hybrid HSE06 each relaxed all the atoms, at a fixed lattice. Each cell is a periodic stack of 200 to 350 atoms or so, and a charge's images are corrected for in a model of layered dielectrics. Each charge has the lowest form that a search found near that site with the charge kept at the defect. Where a level lies outside the stack's gap, one of its charges is only metastable, and may lie several eV over a form that gives its carrier to the bands. A layer's band edges are calculated apart, in the same functional on a k-mesh, and lined up by the potential at its inner atoms. They are the bulk material's, and lack a thin layer's confinement, though a monolayer's are those of the lone sheet. A crystal's have r²SCAN's shift from spin–orbit coupling, which nothing else has, and a glass's lie in the tails of its bands. Against 10 measured levels of dangling bonds at Si and SiC under SiO₂, HSE06 was 0.58 eV off on average (28% of the gap). That failed our check, as it did no better between like cases than predicting no change. On Si its +1/0 levels were on average 0.31 eV too low (28%), and its 0/−1 levels 0.13 eV too high (12%). On SiC those of a C adatom over a second-layer C, which may not be the measured centre, were 2.01 eV too high (62%). Against 46 measured levels of main-group defects in bulk crystals, placed in the middle of such stacks' channels, HSE06 gave a value for 43, and was 0.13 eV off on average (7% of the gap). That missed our marks, but beat predicting no change between like cases. Against 24 measured levels of transition metals placed likewise, HSE06 was 0.18 eV off on average (13% of the gap). That passed our check. Against 9 measured levels in insulators, which are less surely assigned, HSE06 gave a value for 7, and was 0.54 eV off on average (8% of the insulator's calculated gap), mostly too low. That missed our marks, but beat predicting no change between like cases. Against 36 measured valence offsets at insulators, HSE06 was 0.73 eV off on average (36% of their size), mostly too low. That missed our marks, but beat predicting no change between like cases. HSE06's isotropic hyperfine couplings were a median of 22% from 9 measured ones. That missed our marks, but beat predicting no change between like cases."], "members": [{"member": "0.2 Å into the amorphous In₃GaZn₂O₈ from interface 1, amorphous In₃GaZn₂O₈ under amorphous HfO₂ (at Hf144, which was bonded to six O)", "note": "In HSE06 these atoms have left their sites in the clean stack, by up to 1.5 Å: in charge 0, O91. The energies and levels of such a charge include that rearrangement. In charge +2 the atoms ended in different forms in HSE06 and r²SCAN, so part of their difference is one of structure. In HSE06's charge 0 the stack has rebonded well beyond the defect, and an atom over 5 Å away has moved by over 1 Å. Its energy and levels include that rearrangement. In HSE06's charge +2 the stack's own anions have bonded to each other (O88–O193), which takes two holes. A level that makes such a bond may be the stack's own, and the search reaches it beside only some defects. A cell of twice the area moves HSE06's energy of charge +2 by +0.23 eV, so the values aren't converged to better than that.", "HSE06": 0.68, "HISS": -0.05, "r²SCAN": 2.81}, {"member": "2.5 Å into the amorphous HfO₂ from interface 1, amorphous In₃GaZn₂O₈ under amorphous HfO₂ (at Hf178, which was bonded to eight O)", "note": "In HSE06's charge +4 and +2 the stack's own anions have bonded to each other (O88–O193, O97–O187 and O97–O242), which takes two holes. A level that makes such a bond may be the stack's own, and the search reaches it beside only some defects. A cell of twice the area moves HSE06's energy of charge +4 by +0.32 eV, +3 by +0.27 eV and 0 by +0.17 eV, so the values aren't converged to better than that.", "HSE06": 1.21, "HISS": 0.56, "r²SCAN": 3.34}], "agreement": {"margin": 0.05, "all methods": {"on_each_member's_sign": {"agree": 1, "disagree": 0, "too_close_to_tell": 1}, "on_each_pair's_order": {"agree": 1, "disagree": 0}}, "HISS against HSE06": {"on_each_member's_sign": {"agree": 1, "disagree": 0, "too_close_to_tell": 1}, "on_each_pair's_order": {"agree": 1, "disagree": 0}, "mean_difference": -0.69, "mean_absolute_difference_as_percent_of_the_mean_size": 73.0, "mean_absolute_difference_in_changes_between_members_as_percent_of_their_mean_size": 15.1}, "r²SCAN against HSE06": {"on_each_member's_sign": {"agree": 2, "disagree": 0}, "on_each_pair's_order": {"agree": 1, "disagree": 0}, "mean_difference": 2.13, "mean_absolute_difference_as_percent_of_the_mean_size": 225.4, "mean_absolute_difference_in_changes_between_members_as_percent_of_their_mean_size": 0.0}}}, {"quantity": "the formation energy of charge +1, in eV, with atoms exchanged with their elements and the Fermi level at the valence edge of amorphous In₃GaZn₂O₈", "methods_and_checks": ["Plane-wave PAW DFT, with waves that fade out about a cutoff of 510 eV and end at 561, the one k-point (¼, ¼, ¼) and 0.01 eV of Gaussian smearing. The meta-GGA r²SCAN and the screened hybrid HSE06 each relaxed all the atoms, at a fixed lattice. Each cell is a periodic stack of 200 to 350 atoms or so, and a charge's images are corrected for in a model of layered dielectrics. Each charge has the lowest form that a search found near that site with the charge kept at the defect. Where a level lies outside the stack's gap, one of its charges is only metastable, and may lie several eV over a form that gives its carrier to the bands. A layer's band edges are calculated apart, in the same functional on a k-mesh, and lined up by the potential at its inner atoms. They are the bulk material's, and lack a thin layer's confinement, though a monolayer's are those of the lone sheet. A crystal's have r²SCAN's shift from spin–orbit coupling, which nothing else has, and a glass's lie in the tails of its bands. Against 10 measured levels of dangling bonds at Si and SiC under SiO₂, HSE06 was 0.58 eV off on average (28% of the gap). That failed our check, as it did no better between like cases than predicting no change. On Si its +1/0 levels were on average 0.31 eV too low (28%), and its 0/−1 levels 0.13 eV too high (12%). On SiC those of a C adatom over a second-layer C, which may not be the measured centre, were 2.01 eV too high (62%). Against 46 measured levels of main-group defects in bulk crystals, placed in the middle of such stacks' channels, HSE06 gave a value for 43, and was 0.13 eV off on average (7% of the gap). That missed our marks, but beat predicting no change between like cases. Against 24 measured levels of transition metals placed likewise, HSE06 was 0.18 eV off on average (13% of the gap). That passed our check. Against 9 measured levels in insulators, which are less surely assigned, HSE06 gave a value for 7, and was 0.54 eV off on average (8% of the insulator's calculated gap), mostly too low. That missed our marks, but beat predicting no change between like cases. Against 36 measured valence offsets at insulators, HSE06 was 0.73 eV off on average (36% of their size), mostly too low. That missed our marks, but beat predicting no change between like cases. HSE06's isotropic hyperfine couplings were a median of 22% from 9 measured ones. That missed our marks, but beat predicting no change between like cases."], "members": [{"member": "0.2 Å into the amorphous In₃GaZn₂O₈ from interface 1, amorphous In₃GaZn₂O₈ under amorphous HfO₂ (at Hf144, which was bonded to six O)", "note": "In HSE06 these atoms have left their sites in the clean stack, by up to 1.5 Å: in charge 0, O91. The energies and levels of such a charge include that rearrangement. In charge +2 the atoms ended in different forms in HSE06 and r²SCAN, so part of their difference is one of structure. In HSE06's charge 0 the stack has rebonded well beyond the defect, and an atom over 5 Å away has moved by over 1 Å. Its energy and levels include that rearrangement. In HSE06's charge +2 the stack's own anions have bonded to each other (O88–O193), which takes two holes. A level that makes such a bond may be the stack's own, and the search reaches it beside only some defects. A cell of twice the area moves HSE06's energy of charge +2 by +0.23 eV, so the values aren't converged to better than that.", "HSE06": 2.21, "HISS": 1.93, "r²SCAN": 3.27}, {"member": "2.5 Å into the amorphous HfO₂ from interface 1, amorphous In₃GaZn₂O₈ under amorphous HfO₂ (at Hf178, which was bonded to eight O)", "note": "In HSE06's charge +4 and +2 the stack's own anions have bonded to each other (O88–O193, O97–O187 and O97–O242), which takes two holes. A level that makes such a bond may be the stack's own, and the search reaches it beside only some defects. A cell of twice the area moves HSE06's energy of charge +4 by +0.32 eV, +3 by +0.27 eV and 0 by +0.17 eV, so the values aren't converged to better than that.", "HSE06": 2.63, "HISS": 2.53, "r²SCAN": 3.5}], "agreement": {"margin": 0.05, "all methods": {"on_each_member's_sign": {"agree": 2, "disagree": 0}, "on_each_pair's_order": {"agree": 1, "disagree": 0}}, "HISS against HSE06": {"on_each_member's_sign": {"agree": 2, "disagree": 0}, "on_each_pair's_order": {"agree": 1, "disagree": 0}, "mean_difference": -0.19, "mean_absolute_difference_as_percent_of_the_mean_size": 7.9, "mean_absolute_difference_in_changes_between_members_as_percent_of_their_mean_size": 42.9}, "r²SCAN against HSE06": {"on_each_member's_sign": {"agree": 2, "disagree": 0}, "on_each_pair's_order": {"agree": 1, "disagree": 0}, "mean_difference": 0.965, "mean_absolute_difference_as_percent_of_the_mean_size": 39.9, "mean_absolute_difference_in_changes_between_members_as_percent_of_their_mean_size": 45.2}}}, {"quantity": "the formation energy of charge 0, in eV, with atoms exchanged with their elements", "methods_and_checks": ["Plane-wave PAW DFT, with waves that fade out about a cutoff of 510 eV and end at 561, the one k-point (¼, ¼, ¼) and 0.01 eV of Gaussian smearing. The meta-GGA r²SCAN and the screened hybrid HSE06 each relaxed all the atoms, at a fixed lattice. Each cell is a periodic stack of 200 to 350 atoms or so, and a charge's images are corrected for in a model of layered dielectrics. Each charge has the lowest form that a search found near that site with the charge kept at the defect. Where a level lies outside the stack's gap, one of its charges is only metastable, and may lie several eV over a form that gives its carrier to the bands. A layer's band edges are calculated apart, in the same functional on a k-mesh, and lined up by the potential at its inner atoms. They are the bulk material's, and lack a thin layer's confinement, though a monolayer's are those of the lone sheet. A crystal's have r²SCAN's shift from spin–orbit coupling, which nothing else has, and a glass's lie in the tails of its bands. Against 10 measured levels of dangling bonds at Si and SiC under SiO₂, HSE06 was 0.58 eV off on average (28% of the gap). That failed our check, as it did no better between like cases than predicting no change. On Si its +1/0 levels were on average 0.31 eV too low (28%), and its 0/−1 levels 0.13 eV too high (12%). On SiC those of a C adatom over a second-layer C, which may not be the measured centre, were 2.01 eV too high (62%). Against 46 measured levels of main-group defects in bulk crystals, placed in the middle of such stacks' channels, HSE06 gave a value for 43, and was 0.13 eV off on average (7% of the gap). That missed our marks, but beat predicting no change between like cases. Against 24 measured levels of transition metals placed likewise, HSE06 was 0.18 eV off on average (13% of the gap). That passed our check. Against 9 measured levels in insulators, which are less surely assigned, HSE06 gave a value for 7, and was 0.54 eV off on average (8% of the insulator's calculated gap), mostly too low. That missed our marks, but beat predicting no change between like cases. Against 36 measured valence offsets at insulators, HSE06 was 0.73 eV off on average (36% of their size), mostly too low. That missed our marks, but beat predicting no change between like cases. HSE06's isotropic hyperfine couplings were a median of 22% from 9 measured ones. That missed our marks, but beat predicting no change between like cases."], "members": [{"member": "0.2 Å into the amorphous In₃GaZn₂O₈ from interface 1, amorphous In₃GaZn₂O₈ under amorphous HfO₂ (at Hf144, which was bonded to six O)", "note": "In HSE06 these atoms have left their sites in the clean stack, by up to 1.5 Å: in charge 0, O91. The energies and levels of such a charge include that rearrangement. In charge +2 the atoms ended in different forms in HSE06 and r²SCAN, so part of their difference is one of structure. In HSE06's charge 0 the stack has rebonded well beyond the defect, and an atom over 5 Å away has moved by over 1 Å. Its energy and levels include that rearrangement. In HSE06's charge +2 the stack's own anions have bonded to each other (O88–O193), which takes two holes. A level that makes such a bond may be the stack's own, and the search reaches it beside only some defects. A cell of twice the area moves HSE06's energy of charge +2 by +0.23 eV, so the values aren't converged to better than that.", "HSE06": 2.62, "HISS": 2.88, "r²SCAN": 2.87}, {"member": "1.5 Å into the amorphous HfO₂ from interface 1, amorphous In₃GaZn₂O₈ under amorphous HfO₂ (at Hf143, which was bonded to six O)", "note": "In charge 0 the atoms ended in different forms in HSE06 and r²SCAN, so part of their difference is one of structure.", "HSE06": 3.76, "HISS": 3.99, "r²SCAN": 3.91}, {"member": "2.5 Å into the amorphous HfO₂ from interface 1, amorphous In₃GaZn₂O₈ under amorphous HfO₂ (at Hf178, which was bonded to eight O)", "note": "In HSE06's charge +4 and +2 the stack's own anions have bonded to each other (O88–O193, O97–O187 and O97–O242), which takes two holes. A level that makes such a bond may be the stack's own, and the search reaches it beside only some defects. A cell of twice the area moves HSE06's energy of charge +4 by +0.32 eV, +3 by +0.27 eV and 0 by +0.17 eV, so the values aren't converged to better than that.", "HSE06": 3.38, "HISS": 3.61, "r²SCAN": 3.57}, {"member": "6.2 Å into the amorphous HfO₂ from interface 1, amorphous In₃GaZn₂O₈ under amorphous HfO₂ (at Hf180, which was bonded to six O)", "HSE06": 2.95, "HISS": 3.13, "r²SCAN": 3.08}], "agreement": {"margin": 0.05, "all methods": {"on_each_member's_sign": {"agree": 4, "disagree": 0}, "on_each_pair's_order": {"agree": 6, "disagree": 0}}, "HISS against HSE06": {"on_each_member's_sign": {"agree": 4, "disagree": 0}, "on_each_pair's_order": {"agree": 6, "disagree": 0}, "mean_difference": 0.225, "mean_absolute_difference_as_percent_of_the_mean_size": 7.1, "mean_absolute_difference_in_changes_between_members_as_percent_of_their_mean_size": 6.2}, "r²SCAN against HSE06": {"on_each_member's_sign": {"agree": 4, "disagree": 0}, "on_each_pair's_order": {"agree": 6, "disagree": 0}, "mean_difference": 0.18, "mean_absolute_difference_as_percent_of_the_mean_size": 5.7, "mean_absolute_difference_in_changes_between_members_as_percent_of_their_mean_size": 10.4}}}]}